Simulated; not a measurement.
{"formula": "Tl2PtI4", "space_group": "P4/mmm", "property": "effective masses", "method": {"name": "r²SCAN+rVV10 without spin–orbit coupling or phonons, as the bare bands' conductivity masses, averaged over each edge's carriers at 300 K", "program": "The DFT code and BoltzTraP2 26.3.1", "known_error": "Without spin–orbit coupling, masses in compounds of Tl, Pb, Bi, Po or At can be far off, and in our tests on two lead chalcogenides were about four times the measured ones or more."}, "notes": ["A carrier's mass is the harmonic mean over directions.", "The distance to the next band is the least at one k-point, among the states within 0.1 eV of the edge.", "Spin–orbit coupling on its heavy atoms can change the masses markedly.", "The remaining notes are on the crystal's structure and ground state.", "With spin–orbit coupling a gap in r²SCAN+rVV10 is usually too narrow, so it needn't be nearer the real one than the gap without."], "caution": "The crystal's structure or ground state is in some doubt; see the notes after the results.", "values": {"electron_mass_mₑ": 0.51, "electron_masses_by_direction_mₑ": {"in the ab plane": 0.37, "along c": 2.5}, "electron_density_of_states_mass_mₑ": 0.66, "effective_density_of_conduction_states_at_300_K_per_cm3": 1.4e+19, "conduction_bottom_at": "M", "distance_to_the_next_conduction_band_eV": 2.19, "hole_mass_mₑ": 0.53, "hole_masses_by_direction_mₑ": {"in the ab plane": 0.71, "along c": 0.35}, "hole_density_of_states_mass_mₑ": 0.5, "effective_density_of_valence_states_at_300_K_per_cm3": 8.8e+18, "valence_top_at": "Γ", "distance_to_the_next_valence_band_eV": 0.17}, "structure": {"cell": {"a": 7.867, "c": 4.458}, "sites": [["Tl", "2e", 0, 0.5, 0.5], ["Pt", "1a", 0, 0, 0], ["I", "4j", 0.2354, 0.2354, 0]], "relaxed_in": "r²SCAN+rVV10", "starting_structure": "a calculated one, made by putting other elements into a structure from the Materials Project or the Crystallography Open Database and relaxing it with the learned potential PET-OMat"}, "ground_state": {"method": "r²SCAN+rVV10", "program": "dft", "energy_above_hull_meV_per_atom": 48, "magnetic_order": "none"}, "notes_on_the_results": {"notes": ["The remaining notes are on the crystal's structure and ground state.", "In our tests on compounds of Rh, Ir, Pd, Pt or Au with oxygen or a halogen, so narrow a gap in r²SCAN+rVV10 was typically 45 to 65% narrower than HSE06's, which may itself be too wide."]}, "run_times": {"this_property": ["r²SCAN+rVV10 single point with band energies (7 atoms, 80 k-points, bands at 30 k-points): 21 s on 4 vCPUs (Intel Xeon).", "r²SCAN+rVV10 single point with band energies, 5 runs (7 atoms, 80 k-points): from 6 s (bands at 133 k-points) to 21 s (bands at 320 k-points) on 16 vCPUs (Intel Xeon), summing to 74 s.", "BoltzTraP2, band interpolation and Boltzmann transport (7 atoms, 4 bands, 490 irreducible k-points): 13 s on 4 vCPUs (AMD EPYC).", "Together these used 22 vCPU-minutes."]}}